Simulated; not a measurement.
{"formula": "SrTcO3", "space_group": "Pnma", "property": "relaxed structure and formation energy", "method": {"name": "r²SCAN", "program": "dft", "known_error": "On oxides and halides in our tests, it missed measured formation enthalpies by 0.07 eV per atom and volumes by 1% on average. Its competing phases and elements may have used any of our builds. Put on one zero, their energies agreed within 0.13 meV per atom in nine of ten, but about one magnetic run in fifty ended in another state."}, "notes": ["A learned potential took the relaxation's first steps, and DFT finished it. No distortion of lower symmetry was looked for, except any that an order of spins or orbitals brings, so the crystal may be unstable against one.", "The hull is built from a list of measured and predicted phases of these elements, in the same method. Most of those were relaxed by a learned potential and then loosely by DFT, which in a few left the potential's cell as it was.", "In our tests the cohesive energies of 22 transition metals missed by 0.4 eV per atom on average, and a compound carries its elements' errors in proportion.", "The density takes Tc's mass number as 98.", "A label such as O1 counts that element's sites, in the structure's order.", "The formation energy is relative to fcc Sr (ferromagnetic in r²SCAN, unlike the real metal; the moments lower that metal by about 8 meV per Sr atom), hcp Tc and O₂ molecules.", "Technetium has no stable isotope, so this crystal is radioactive.", "r²SCAN can choose the wrong magnetic order, or give one to a crystal that really has none."], "caution": "Some of these results are doubtful; see the notes after them.", "structure": {"cell": {"a": 5.58, "b": 7.903, "c": 5.611}, "sites": [["Sr", "4c", 0.0148, 0.25, 0.4976], ["Tc", "4a", 0, 0, 0], ["O", "4c", 0.4962, 0.25, 0.5498], ["O", "8d", 0.2283, 0.5258, 0.7284]], "relaxed_in": "r²SCAN", "before_relaxation": {"source": "a calculated one from the Materials Project", "space_group": "Pnma", "cell": {"a": 5.548, "b": 7.977, "c": 5.616}, "sites": [["Sr", "4c", 0.0075, 0.25, 0.4978], ["Tc", "4a", 0, 0, 0], ["O", "4c", 0.4971, 0.25, 0.5585], ["O", "8d", 0.2393, 0.5279, 0.7395]]}}, "values": {"formation_energy_eV_per_atom": -2.428, "energy_above_hull_meV_per_atom": 0, "cohesive_energy_eV_per_atom": 5.74, "band_gap_eV": 1.42, "gap_is_direct": false, "least_direct_gap_eV": 1.44, "density_g_per_cm3": 6.27, "volume_Å3_per_atom": 12.37, "magnetic_order": "antiferromagnetic", "kind_of_order_is_decided_in_this_method": true, "net_moment_μB_per_formula_unit": 0.0, "dimensions_of_bonding": 3, "is_polar": false, "nearest_neighbours_Å": {"Tc–O": 2.0, "Sr–O": 2.54}, "neighbours": {"Sr": "12 O at 2.54 to 3.11 Å [SrO₁₂ cuboctahedron]", "Tc": "6 O at 2.00 Å [TcO₆ octahedron]", "O1": "2 Tc at 2.00 Å (164° apart) and 4 Sr at 2.54 to 3.07 Å", "O2": "2 Tc at 2.00 Å (165° apart) and 4 Sr at 2.57 to 3.11 Å"}, "shortest_distances_of_other_pairs_Å": {"Sr–Tc": 3.35, "Sr–Sr": 3.94, "Tc–Tc": 3.95}, "lowest_mixture_of_other_formulas": [{"formula": "Sr3Tc2O7", "space_group": "I4/mmm", "share_of_atoms": 0.8, "formation_energy_eV_per_atom": -2.541, "structure_is_by_analogy": true}, {"formula": "TcO2", "space_group": "P2_1/c", "share_of_atoms": 0.2, "formation_energy_eV_per_atom": -1.667, "structure_is_from": "the Materials Project"}], "energy_above_that_mixture_meV_per_atom": -61}, "measured": ["The measured magnetic order is antiferromagnetic, in a G-type pattern, by neutron diffraction, on a powder (Rodriguez et al., Physical Review Letters, 2011).", "The measured ordered moment of its Tc atoms is 2.13 μB, at a low temperature (quoted by Okamoto et al., arXiv:1703.04926, 2017).", "A real order can be non-collinear, or repeat over a longer distance than any of the few arrangements that are calculated.", "An ordered moment that is measured by neutrons includes the orbital part, and in an antiferromagnet is lowered by zero-point fluctuations of the spins, while a calculated one is the spin within a sphere."], "notes_on_the_results": {"notes": ["Through its 12 O, Sr shares faces with 6 Sr and 8 Tc, and corners with 12 Sr. Through its 6 O, Tc shares faces with 8 Sr, and corners with 6 Tc (Tc–O–Tc 164 to 165°).", "Another structure of this formula, one from the Materials Project in space group Imma, lies 1 meV per atom above the crystal, which counts as a tie, and has nearly the same volume.", "The band gap is indirect, from the zone-boundary point k = (0.5, 0, 0.5) to a point near k = (0.25, 0, 0.26). The least direct gap lies at a point near k = (0.26, 0, 0.26). Here k is in the reciprocal axes of the conventional cell.", "Without a U, the gap in r²SCAN of a compound with moments on an open d shell can be several times too narrow."]}, "run_times": {"relaxation_and_ground_state": ["r²SCAN single point, 15 runs (spin-polarised): from 6 s (20 atoms, 120 k-points, light settings) to 39 s (20 atoms, 350 k-points) on 16 vCPUs, summing to 4.0 min.", "r²SCAN single point, 10 runs (light settings): from 9 s (20 atoms, 120 k-points) to 2.0 min (40 atoms, 60 k-points, spin-polarised) on 4 vCPUs, summing to 8.4 min.", "r²SCAN relaxation, 2 runs (spin-polarised): 13 s (40 atoms, 16 k-points, 6 steps) and 24 s (20 atoms, 150 k-points, 8 steps) on 16 vCPUs (AMD EPYC).", "r²SCAN relaxation, 3 runs (spin-polarised): from 28 s (20 atoms, 36 k-points, 5 steps) to 99 s (40 atoms, 18 k-points, 6 steps) on 4 vCPUs, summing to 3.0 min.", "r²SCAN single point with band energies, 3 runs (20 atoms, 150 k-points, spin-polarised): from 14 s (bands at 61 k-points) to 26 s (bands at 92 k-points) on 16 vCPUs, summing to 66 s.", "Together these used 2.3 vCPU-hours."]}}